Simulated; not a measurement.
{"formula": "In(TeO3)F", "space_group": "P2_1/c", "property": "effective masses", "method": {"name": "r²SCAN+rVV10 without spin–orbit coupling or phonons, as the bare bands' conductivity masses, averaged over each edge's carriers at 300 K", "program": "The DFT code and BoltzTraP2 26.3.1", "known_error": "We have no test on bands as narrow as its holes', whose masses depend strongly on the functional, and whose real carriers often hop as small polarons, while in our tests the electrons' masses of 12 semiconductors were 8% off HSE06's."}, "notes": ["The layers lie in the bc plane.", "A carrier's mass is the harmonic mean over directions.", "The distance to the next band is the least at one k-point, among the states within 0.1 eV of the edge.", "Spin–orbit coupling on its heavy atoms can change the masses markedly.", "Coordinates of k are in the reciprocal axes of the conventional cell.", "The remaining notes are on the crystal's structure and ground state.", "The gap in r²SCAN+rVV10 is typically 20 to 30% too narrow, by our tests."], "values": {"electron_mass_mₑ": 1.4, "electron_masses_by_direction_mₑ": {"at 36° from a": 0.85, "at 36° from the normal to the ab plane": 1.8, "along b": 2.6}, "electron_mass_within_layers_mₑ": 1.7, "electron_density_of_states_mass_mₑ": 2.3, "effective_density_of_conduction_states_at_300_K_per_cm3": 8.5e+19, "conduction_bottom_at": "near k = (0.5, 0.19, 0)", "distance_to_the_next_conduction_band_eV": 0.26, "hole_mass_mₑ": 4.7, "hole_masses_by_direction_mₑ": {"at 25° from c": 3.0, "along b": 5.7, "at 25° from the normal to the bc plane": 7.8}, "hole_mass_within_layers_mₑ": 4.2, "hole_density_of_states_mass_mₑ": 5.4, "effective_density_of_valence_states_at_300_K_per_cm3": 3.1e+20, "valence_top_at": "Γ", "distance_to_the_next_valence_band_eV": 0.0}, "structure": {"cell": {"a": 8.135, "b": 5.359, "c": 7.87, "beta": 88.37}, "sites": [["In", "4e", 0.1379, 0.2276, 0.3238], ["Te", "4e", 0.2974, 0.706, 0.1359], ["O", "4e", 0.0988, 0.5994, 0.668], ["O", "4e", 0.161, 0.0766, 0.5695], ["O", "4e", 0.2707, 0.5656, 0.3576], ["F", "4e", 0.3777, 0.051, 0.2781]], "relaxed_in": "r²SCAN+rVV10", "starting_structure": "a measured one from the Crystallography Open Database"}, "ground_state": {"method": "r²SCAN+rVV10", "program": "dft", "energy_above_hull_meV_per_atom": 0, "magnetic_order": "none"}, "run_times": {"this_property": ["r²SCAN+rVV10 single point with band energies, 5 runs (24 atoms, 24 k-points): from 12 s (bands at 52 k-points) to 36 s (bands at 261 k-points) on 16 vCPUs, summing to 2.0 min.", "r²SCAN+rVV10 single point with band energies (24 atoms, 24 k-points, bands at 1 k-point): 11 s on 4 vCPUs (AMD EPYC).", "BoltzTraP2, band interpolation and Boltzmann transport (24 atoms, 6 bands, 560 irreducible k-points): 6 s on 4 vCPUs (AMD EPYC).", "Together these used 34 vCPU-minutes."]}}